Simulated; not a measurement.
{"formula": "Cs2U2O7", "space_group": "C2/m", "property": "Bader charges", "method": {"name": "r²SCAN, with Bader's analysis of the density", "program": "our DFT code", "known_error": "In our tests on over 100 crystals, our DFT code's and VASP's mean charges of an element differed by 0.01 e in the median, and by about 0.3 e at most, in perchlorates, where our DFT code's match a calculation with all the electrons."}, "notes": ["Sites are numbered by element in the order of the structure's list, and are given only where an element's atoms differ by 0.05 e or more.", "A Bader charge is not an oxidation state: in a salt it's usually smaller, and in an alloy it also counts how the atoms share the space.", "Our own script averages the atoms' charges, and gives any maximum of the density on a bond between two like atoms of a non-metal or metalloid to those atoms.", "The values leave out spin–orbit coupling.", "The remaining notes are on the crystal's structure and ground state.", "Where empty 5f levels set the gap, that in r²SCAN can be far narrower than a hybrid functional's, and we haven't tested it against measurement.", "With spin–orbit coupling a gap in r²SCAN is usually too narrow, so it needn't be nearer the real one than the gap without."], "values": {"mean_charges_e": {"Cs": 0.9, "U": 2.99, "O": -1.11}, "charges_of_unlike_sites_e": {"O1": -1.2, "O2": -1.04, "O3": -1.04, "O4": -1.2}, "mean_basin_volumes_Å3": {"Cs": 35.0, "U": 15.2, "O": 16.8}}, "structure": {"cell": {"a": 14.574, "b": 4.338, "c": 7.552, "beta": 113.6}, "sites": [["Cs", "4i", 0.3977, 0, 0.5846], ["U", "4i", 0.1473, 0, 0.9917], ["O", "2a", 0, 0, 0], ["O", "4i", 0.089, 0, 0.7241], ["O", "4i", 0.1997, 0, 0.2591], ["O", "4i", 0.3094, 0, 0.0044]], "relaxed_in": "r²SCAN", "starting_structure": "a calculated one from the Materials Project"}, "ground_state": {"method": "r²SCAN", "program": "our DFT code", "energy_above_hull_meV_per_atom": 7, "magnetic_order": "none"}, "notes_on_the_results": {"notes": ["The remaining notes are on the crystal's structure and ground state.", "The crystal lies 7 meV per atom above another structure of this formula, one built by analogy with a form of Ba₂U₂O₇, in space group Imma."]}, "run_times": {"this_property": ["Our DFT code, r²SCAN single point with Bader charges (11 atoms, 200 k-points): 34 s on 4 vCPUs (AMD EPYC)."]}}